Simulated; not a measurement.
{"formula": "Mn2VGa", "space_group": "P4/mmm", "property": "relaxed structure and formation energy", "method": {"name": "r²SCAN", "program": "dft", "known_error": "On magnetic metals in our tests, it missed measured formation enthalpies by 0.08 eV per atom and volumes by 2% on average. Its competing phases and elements may have used any of our builds. Put on one zero, their energies agreed within 0.13 meV per atom in nine of ten, but about one magnetic run in fifty ended in another state."}, "notes": ["A learned potential took the relaxation's first steps, and DFT finished it. No distortion of lower symmetry was looked for, except any that an order of spins or orbitals brings, so the crystal may be unstable against one.", "The hull is built from a list of measured and predicted phases of these elements, in the same method. Most of those were relaxed by a learned potential and then loosely by DFT, which in a few left the potential's cell as it was.", "In our tests the cohesive energies of 22 transition metals missed by 0.4 eV per atom on average, and a compound carries its elements' errors in proportion.", "The states at the Fermi level are averaged over about 0.1 eV.", "r²SCAN can give a metal moments that are too large, or that the real one lacks, and can choose the wrong order.", "r²SCAN's large moments on Mn made several metals' volumes over 5% too large in our tests."], "structure": {"cell": {"a": 3.111, "c": 5.816}, "sites": [["Mn", "2g", 0, 0, 0.2443], ["V", "1c", 0.5, 0.5, 0], ["Ga", "1d", 0.5, 0.5, 0.5]], "relaxed_in": "r²SCAN", "before_relaxation": {"source": "a calculated one from the Open Quantum Materials Database", "space_group": "P4/mmm", "cell": {"a": 2.965, "c": 5.636}, "sites": [["Mn", "2g", 0, 0, 0.2374], ["V", "1c", 0.5, 0.5, 0], ["Ga", "1d", 0.5, 0.5, 0.5]]}}, "values": {"formation_energy_eV_per_atom": -0.286, "energy_above_hull_meV_per_atom": 25, "cohesive_energy_eV_per_atom": 3.78, "band_gap_eV": 0.0, "states_at_fermi_level_per_eV_per_atom": 0.4, "unenhanced_sommerfeld_coefficient_mJ_per_K2_per_mol_of_atoms": 0.95, "density_g_per_cm3": 6.8, "volume_Å3_per_atom": 14.07, "magnetic_order": "ferrimagnetic", "kind_of_order_is_decided_in_this_method": true, "net_moment_μB_per_formula_unit": 4.41, "dimensions_of_bonding": 3, "is_polar": false, "nearest_neighbours_Å": {"Mn–V": 2.62, "Mn–Ga": 2.66}, "neighbours": {"Mn": "4 V at 2.62 Å, 4 Ga at 2.66 Å and 2 Mn at 2.84 and 2.97 Å", "V": "8 Mn at 2.62 Å, 2 Ga at 2.91 Å and 4 V at 3.11 Å", "Ga": "8 Mn at 2.66 Å, 2 V at 2.91 Å and 4 Ga at 3.11 Å"}, "lowest_mixture_of_other_formulas": [{"formula": "V2Mn3Ga", "space_group": "Cmmm", "share_of_atoms": 0.75, "formation_energy_eV_per_atom": -0.28, "structure_is_from": "Alexandria"}, {"formula": "MnGa", "space_group": "P4/mmm", "share_of_atoms": 0.25, "formation_energy_eV_per_atom": -0.236, "structure_is_from": "the Materials Project"}], "energy_above_that_mixture_meV_per_atom": -17}, "measured": ["Measured on Mn2VGa (L2_1, Fm-3m): saturation moment per atom 0.415 μB.", "Measured on Mn2VGa (L21, Fm-3m): saturation moment per atom 0.47 μB (at 4.2 or 5 K).", "Measured on Mn2VGa (Fm-3m): volume 14.15 Å³/atom (diffraction)."], "notes_on_the_results": {"notes": ["The formation energy is relative to antiferromagnetic δ-Mn (lower in r²SCAN than its usual form), bcc V and α-Ga.", "The crystal lies 25 meV per atom above another structure of this formula, one from the Materials Project in space group Fm-3m. That structure has a formation energy of −0.311 eV per atom and 13.9 Å³ per atom, and is listed with 4 atoms in its primitive cell. On its own mesh of k-points, that structure's gap is zero in r²SCAN. The Materials Project or the COD lists a sample in that space group."]}, "run_times": {"relaxation_and_ground_state": ["The learned potential PET-OMat, first guess at the structure, which DFT may not use (4 atoms): 12 s on 4 vCPUs (AMD EPYC).", "r²SCAN single point (4 atoms, 192 k-points, spin-polarised): 15 s on 4 vCPUs (Intel Xeon).", "r²SCAN relaxation (4 atoms, 720 k-points, spin-polarised, 8 steps): 32 s on 4 vCPUs (Intel Xeon).", "r²SCAN relaxation, 3 runs (spin-polarised): from 9 s (8 atoms, 324 k-points, 6 steps) to 19 s (8 atoms, 360 k-points, 9 steps) on 16 vCPUs (AMD EPYC), summing to 43 s.", "r²SCAN single point, 14 runs (spin-polarised, light settings): from 11 s (4 atoms, 810 k-points) to 42 s (8 atoms, 392 k-points) on 4 vCPUs (Intel Xeon), summing to 4.9 min.", "r²SCAN single point, 3 runs (8 atoms, spin-polarised): from 5 s to 10 s (both of those: 400 k-points, light settings) on 16 vCPUs (AMD EPYC), summing to 23 s.", "r²SCAN single point with band energies (4 atoms, 3,600 k-points, bands at 337 k-points, spin-polarised): 22 s on 16 vCPUs (Intel Xeon).", "Together these used 47 vCPU-minutes."]}}